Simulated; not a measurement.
{"formula": "NiFeO3", "space_group": "R3", "property": "relaxed structure and formation energy", "method": {"name": "r²SCAN+U (U = 2.4 eV on Ni and 2.5 eV on Fe)", "program": "dft", "known_error": "On oxides and halides with a U in our tests, it missed measured formation enthalpies by 0.03 eV per atom and volumes by 1% on average. Its competing phases and elements may have used any of our builds. Put on one zero, their energies agreed within 0.13 meV per atom in nine of ten, but about one magnetic run in fifty ended in another state."}, "notes": ["A learned potential took the relaxation's first steps, and DFT finished it. No distortion of lower symmetry was looked for, except any that an order of spins or orbitals brings, so the crystal may be unstable against one.", "The hull is built from a list of measured and predicted phases of these elements, in the same method. Most of those were relaxed by a learned potential and then loosely by DFT, which in a few left the potential's cell as it was.", "The energies of the metals with a U, and of O₂, F₂ and Cl₂, each have a shift that is fitted to measured formation enthalpies.", "A label such as Ni1 counts that element's sites, in the structure's order.", "The formation energy is relative to Ni's fitted energy, Fe's fitted energy and O₂'s fitted energy.", "In our tests on oxides, the gap in r²SCAN with a U missed measured ones by 0.5 eV on average, and was about as often too wide as too narrow.", "r²SCAN+U can choose the wrong magnetic order, or give one to a crystal that really has none."], "caution": "Some of these results are doubtful; see the notes after them.", "structure": {"cell": {"a": 4.979, "c": 13.539}, "sites": [["Ni", "3a", 0, 0, 0], ["Ni", "3a", 0, 0, 0.2924], ["Fe", "3a", 0, 0, 0.5001], ["Fe", "3a", 0, 0, 0.7983], ["O", "9b", -0.002, 0.7036, 0.893], ["O", "9b", 0.0065, 0.367, 0.0662]], "relaxed_in": "r²SCAN+U (U = 2.4 eV on Ni and 2.5 eV on Fe)", "before_relaxation": {"source": "a calculated one from the Materials Project", "space_group": "R3", "cell": {"a": 5.052, "c": 13.746}, "sites": [["Ni", "3a", 0, 0, 0], ["Ni", "3a", 0, 0, 0.2973], ["Fe", "3a", 0, 0, 0.4993], ["Fe", "3a", 0, 0, 0.7981], ["O", "9b", 0.0004, 0.6978, 0.894], ["O", "9b", 0.0192, 0.3723, 0.0644]]}}, "values": {"formation_energy_eV_per_atom": -1.275, "energy_above_hull_meV_per_atom": 93, "band_gap_eV": 0.61, "gap_is_direct": false, "least_direct_gap_eV": 0.73, "density_g_per_cm3": 5.57, "volume_Å3_per_atom": 9.69, "magnetic_order": "ferrimagnetic", "kind_of_order_is_decided_in_this_method": false, "net_moment_μB_per_formula_unit": 2.0, "dimensions_of_bonding": 3, "is_polar": true, "nearest_neighbours_Å": {"Fe–O": 1.84, "Ni–O": 1.98}, "neighbours": {"Ni1": "6 O (3 at 2.02 and 3 at 2.06 Å) [NiO₆ octahedron, angles 76 to 102°]", "Ni2": "6 O (3 at 1.98 and 3 at 2.13 Å) [NiO₆ octahedron, angles 79 to 101°]", "Fe1": "6 O (3 at 1.93 and 3 at 2.07 Å) [FeO₆ octahedron, angles 81 to 104°]", "Fe2": "6 O (3 at 1.84 and 3 at 1.95 Å) [FeO₆ octahedron, angles 81 to 99°]", "O1": "2 Fe at 1.93 and 1.95 Å and 2 Ni at 1.98 and 2.06 Å", "O2": "2 Fe at 1.84 and 2.07 Å and 2 Ni at 2.02 and 2.13 Å"}, "shortest_distances_of_other_pairs_Å": {"Ni–Fe": 2.73, "Fe–Fe": 2.91, "Ni–Ni": 2.93}, "lowest_mixture_of_other_formulas": [{"formula": "NiFe2O4", "space_group": "Imma", "share_of_atoms": 0.7, "formation_energy_eV_per_atom": -1.598, "structure_is_from": "the Materials Project"}, {"formula": "Ni7O8", "space_group": "Fm-3m", "share_of_atoms": 0.214, "formation_energy_eV_per_atom": -1.166, "structure_is_from": "our own calculations"}, {"formula": "O2", "share_of_atoms": 0.086}], "energy_above_that_mixture_meV_per_atom": 93}, "notes_on_the_results": {"notes": ["Through its 6 O, each Ni shares a face with 1 Fe, edges with 3 Ni, and corners with 9 Fe. Through its 6 O, each Fe shares a face with 1 Ni, edges with 3 Fe, and corners with 9 Ni.", "Another structure of this formula, one from the Materials Project in space group R-3, lies 8 meV per atom above the crystal.", "The magnetic order is undecided, since the runs disagree on how the lowest states rank.", "Occupations of the d shells' natural orbitals, out of 1 for each spin, with U = 2.5 eV on Fe and 2.4 eV on Ni: Ni1, majority 0.99 × 3, 0.98 × 2 and minority 0.99, 0.97 × 2, 0.17 × 2; Ni2, majority 0.99 × 3, 0.98 × 2 and minority 0.98 × 3, 0.17 × 2; Fe1, majority 1.00, 0.99 × 2, 0.98 × 2 and minority 0.27 × 2, 0.11 × 2, 0.10; Fe2, majority 1.00, 0.99 × 2, 0.74 × 2 and minority 0.39 × 2, 0.21 × 2, 0.20.", "The band gap is indirect, from a point near k = (0.29, 0.2, 0.11) to a point near k = (0.14, 0.39, 0.9). Both edges of the gap belong to the majority spin. The least direct gap within one spin lies at a point near k = (0.27, 0.24, 0.3). Here k is in the reciprocal axes of the conventional cell."]}, "run_times": {"relaxation_and_ground_state": ["The learned potential PET-OMat, first guess at the structure, which DFT may not use (10 atoms): 8 s on 4 vCPUs (AMD EPYC).", "r²SCAN+U single point, 19 runs (10 atoms): from 10 s to 44 s (both of those: 98 k-points, spin-polarised) on 4 vCPUs (AMD EPYC), summing to 8.6 min.", "r²SCAN+U single point, 24 runs (20 atoms, spin-polarised, light settings): from 13 s (196 k-points) to 35 s (200 k-points) on 16 vCPUs (AMD EPYC), summing to 10 min.", "r²SCAN+U search for the lowest filling of the orbitals (10 atoms, 3×3×3 k-mesh, spin-polarised, light settings): 1.9 min on 4 vCPUs (AMD EPYC).", "r²SCAN+U relaxation, 7 runs (spin-polarised): from 16 s (10 atoms, 432 k-points, 2 steps) to 37 s (20 atoms, 108 k-points, 10 steps) on 16 vCPUs (AMD EPYC), summing to 3.2 min.", "r²SCAN+U single point with band energies, 3 runs (10 atoms, 432 k-points, spin-polarised): from 13 s (bands at 45 k-points) to 22 s (bands at 249 k-points) on 16 vCPUs (AMD EPYC), summing to 49 s.", "Together these used 4.4 vCPU-hours."]}}